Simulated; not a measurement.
{"material": "amorphous Sn₇₀Si₂₁Ga₉ oxide", "nominal_atomic_percent": {"Ga": 3.05, "O": 66.16, "Si": 7.11, "Sn": 23.69}, "how_its_cells_were_made": "The learned potential PET-MAD-S 1.6 cooled 6 melts of about 100 atoms (starting temperature 3500 to 3900 K) at 77 to 86 K/ps, with its pressure corrected to DFT's, to 45% of their starting temperature, and then to 300 K in a few ps. VASP, in r²SCAN+rVV10 without spin, then relaxed each glass's atoms and volume at 0 K. Springs kept the hot anions from pairing. So fast a quench leaves more disorder than a real glass has, and the composition may really crystallise or unmix.", "cell": "Number 2 of 6. One cell's values scatter about the glass's.", "atoms_in_the_cell": {"Ga": 2, "O": 65, "Si": 7, "Sn": 24}, "structure": {"method": "A learned potential's quench, last relaxed in r²SCAN+rVV10 by our DFT code.", "cubic_cell_side_angstrom": 10.846, "positions_angstrom": {"Ga": [[4.71, 4.08, 10.17], [4.91, 10.06, 5.78]], "O": [[9.2, 1.9, 4.98], [8.84, 4.41, 7.66], [5.27, 3.07, 6.85], [6.5, 7.06, 4.74], [4.31, 10.32, 1.35], [8.49, 8.05, 6.22], [6.84, 1.78, 9.69], [8.01, 7.83, 0.59], [9.02, 10.72, 0.84], [4.3, 8.22, 6.24], [2.65, 9.67, 4.88], [6.55, 9.98, 0.02], [10.4, 2.16, 7.24], [4.85, 8.17, 8.78], [3.49, 5.5, 10.69], [7.0, 3.81, 4.86], [8.75, 0.05, 6.86], [8.29, 3.16, 2.64], [1.41, 0.77, 10.56], [2.21, 3.44, 3.27], [1.51, 8.86, 2.65], [1.99, 1.7, 7.81], [2.79, 8.4, 0.06], [3.95, 0.33, 6.73], [10.16, 7.22, 1.49], [10.32, 7.46, 7.96], [0.25, 4.21, 5.23], [8.84, 5.65, 5.05], [8.22, 6.54, 9.26], [2.48, 9.11, 7.83], [9.4, 1.88, 9.65], [8.29, 8.47, 3.55], [10.84, 2.13, 2.76], [4.71, 10.77, 3.98], [5.47, 7.31, 0.61], [0.46, 10.54, 8.21], [1.48, 1.52, 5.01], [0.06, 6.85, 4.13], [2.16, 6.09, 2.1], [6.34, 4.66, 9.46], [0.92, 4.05, 8.34], [0.55, 3.35, 0.07], [8.56, 4.3, 0.07], [0.34, 9.52, 5.82], [10.31, 4.79, 2.79], [7.69, 2.34, 7.06], [3.81, 2.8, 0.2], [8.81, 9.42, 9.1], [2.74, 6.63, 7.88], [2.47, 6.56, 4.86], [5.63, 4.7, 1.05], [6.63, 9.63, 5.49], [7.53, 5.77, 2.31], [3.67, 10.64, 9.78], [4.2, 7.87, 3.09], [4.74, 5.23, 3.41], [5.52, 2.24, 2.77], [7.07, 0.02, 2.89], [6.33, 1.33, 5.12], [0.26, 8.97, 10.65], [3.7, 4.18, 8.53], [2.92, 4.03, 6.0], [0.66, 6.41, 10.27], [2.41, 0.89, 2.5], [4.94, 5.6, 6.48]], "Si": [[3.65, 7.94, 7.73], [7.39, 8.35, 5.0], [6.52, 2.67, 5.95], [1.49, 1.99, 3.37], [4.19, 4.27, 6.97], [9.07, 1.56, 6.53], [5.96, 0.92, 3.58]], "Sn": [[3.32, 9.77, 2.96], [6.39, 4.04, 2.85], [1.37, 5.16, 3.79], [3.26, 1.05, 0.54], [7.93, 3.38, 9.15], [0.52, 2.15, 9.27], [8.08, 0.27, 9.98], [8.86, 6.26, 7.16], [4.57, 6.68, 4.86], [2.01, 10.83, 6.58], [1.21, 7.56, 1.06], [9.64, 7.71, 10.09], [9.16, 6.6, 3.11], [1.3, 8.25, 4.63], [1.76, 9.81, 9.62], [4.17, 6.19, 1.68], [2.07, 5.4, 9.27], [9.85, 9.37, 7.34], [9.22, 3.75, 4.4], [9.91, 3.32, 1.34], [4.79, 9.06, 10.55], [7.13, 5.96, 0.16], [7.74, 9.51, 1.69], [1.28, 3.08, 6.5]]}}, "density": {"method": "The volume that VASP's r²SCAN+rVV10 gave after the learned potential's quench.", "known_error": "It was 4% from the measured density (root mean square) in 45 oxide glasses and dense films.", "g_per_cm3": 5.5}, "thermal_conductivity": {"method": "Calculated by the harmonic theory of Allen and Feldman, in r²SCAN+rVV10 without spin, by our plane-wave PAW DFT code. That relaxed the cell's atoms again at its volume, to 0.003 eV/Å, and found its force constants by perturbation theory, at 500 eV and Γ. They were interpolated to 4×4×4 wavevectors, with the long-ranged forces of the Born charges. A mode's diffusivity sums its couplings to the others by the heat flux, and we gave that sum's delta function a Gaussian's standard deviation of 1.2 meV, which is four spacings of the lower half of the modes. The modes have Bose–Einstein statistics, and the structure is frozen at every temperature. Anharmonicity, the long free paths of sound waves, any electrons' heat and a film's interfaces are left out.", "known_error": "It usually reads low, and it failed its check on films. For about 55 bulk oxide glasses at room temperature, it gave a median 0.8 of the measured value, and 0.65 to 1.1 for eight in ten. About a quarter of those were measured as diffusivities, which we multiplied by our own heat capacities. For 19 oxide and nitride films the median was 0.8 too, but that range was 0.5 to 1.6, and it predicted the changes between one laboratory's films no better than assuming none. In–Zn and In–Ga–Zn oxides read 0.45 to 0.75, and no oxide of Hf or Zr could be checked. Other temperatures are nearly unchecked, and the cold values can be much lower still, as Si₃N₄'s was at 100 K.", "at_300_k_w_per_m_k": 0.708, "along_x_y_and_z_at_300_k_w_per_m_k": [0.673, 0.719, 0.732], "by_temperature_w_per_m_k": {"100 K": 0.384, "150 K": 0.513, "200 K": 0.602, "250 K": 0.664, "300 K": 0.708, "400 K": 0.762, "500 K": 0.792, "600 K": 0.81}}, "dielectric_response": {"method": "Perturbation theory in r²SCAN+rVV10 by our DFT code, on a shifted 2×2×2 mesh, with the ions' part from the harmonic modes at Γ. One soft mode can dominate that part in a cell.", "known_error": "These weren't themselves checked against measurements. In 356 oxide cells both constants were a median 2% above those of a method in VASP, whose static constant erred by about 25% against measured oxides. That one was 1.6 to 1.8 times too high for five of nine films with much La or Zr, and only 0.4 to 0.6 of the four highest measured constants, those of Nb₂O₅, SrTa₂O₆, LaLuO₃ and a bismuth borate.", "electronic_dielectric_constant": 3.71, "static_dielectric_constant": 10.9, "mean_born_charges_e": {"Ga": 3.15, "O": -1.95, "Si": 3.49, "Sn": 3.99}}, "run_times": ["r²SCAN+rVV10 relaxation, perturbation theory with a field and Allen–Feldman sums in our DFT code (98 atoms): 546 s on 16 vCPUs (AMD EPYC)."]}